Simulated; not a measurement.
{"formula": "ScIr2O6", "space_group": "P-31m", "property": "orbital make-up of the electronic states", "method": {"name": "r²SCAN, with Löwdin's projections of the states", "program": "our DFT code", "known_error": "In our tests on 61 crystals, our DFT code and VASP agreed within 0.05 eV on a centre and 1 point on a share nine times in ten, but another choice of orbitals often changes a share by 10 to 60% of itself, and typically moves a centre by 0.1 eV, or by 0.3 for an early metal's d and 0.7 for a metal's p."}, "notes": ["Our DFT code projects the states on free atoms' orbitals, made orthogonal by Löwdin's method, and our own script averages over energy, so counts and shares are approximate.", "A shell's centre is the mean energy of the middle 80% of its filled states, over all its element's atoms, and its marks are the means around their 10% and 90% points. Its count includes its share of the bonds, so a formally empty shell has one too.", "What a shell has below the lowest energy that is counted, as in the 2s bands of N, O and F, is left out, so its count can be short.", "Energies are from the Fermi level, and states are counted down to −12 eV. A shell may have gaps between its marks, so its centre is a mean and needn't be a level. Weight in a distant band can pull a mark far out, and the centre too.", "Densities of states are of both spins, and are converged to about 5%, except beside narrow peaks and in dips. Those at the Fermi level are averaged over about 0.1 eV, so beside a steep edge they take in its tail.", "The rest of the states lies in shells that aren't named, such as most elements' outer s, or in no orbital, as between the atoms. Most metals' empty p shells aren't projected on, so their neighbours' counts and shares take in part of that weight.", "The d shell of Sc is wide enough to take in part of the neighbours' states, so its weight in the filled states and at the Fermi level can be too high.", "These states are calculated without spin–orbit coupling, which would split Ir 5d.", "The remaining notes are on the crystal's structure and ground state.", "Without a U, r²SCAN can turn an insulating oxide or halide with moments into a metal.", "The magnetic orders were compared without spin–orbit coupling, which is strong on Ir, and can change which is lowest.", "r²SCAN can give a metal moments that are too large, or that the real one lacks, and can choose the wrong order."], "caution": "The crystal's structure or ground state is in some doubt; see the notes after the results.", "structure": {"cell": {"a": 5.08, "c": 4.562}, "sites": [["Sc", "1a", 0, 0, 0], ["Ir", "2d", "1/3", "2/3", 0.5], ["O", "6k", 0.3447, 0, 0.2642]], "relaxed_in": "r²SCAN", "starting_structure": "a calculated one from the Alexandria database"}, "values": {"filled_shells": {"Sc 3d": {"electrons_per_atom": 1.1, "centre_eV": -4.28, "lower_mark_eV": -7.1, "upper_mark_eV": -0.7}, "Ir 5d": {"electrons_per_atom": 6.5, "centre_eV": -3.92, "lower_mark_eV": -7.3, "upper_mark_eV": -0.4}, "O 2p": {"electrons_per_atom": 4.9, "centre_eV": -4.45, "lower_mark_eV": -7.2, "upper_mark_eV": -1.4}}, "states_at_the_fermi_level_per_eV_per_atom": 0.45, "mean_states_per_eV_per_atom_in_ranges_from_the_fermi_level": {"−1.5 to 0 eV": 0.6, "−0.3 to 0 eV": 0.6, "0 to 0.3 eV": 0.32, "0 to 1.5 eV": 0.22}, "shares_at_the_fermi_level_percent": {"Ir 5d": 55, "O 2p": 41, "Sc 3d": 2, "the rest": 2}, "states_at_the_fermi_level_per_eV_per_atom_of_its_element": {"Sc 3d": 0.079, "Ir 5d": 1.13, "O 2p": 0.28}}, "ground_state": {"method": "r²SCAN", "program": "our DFT code", "energy_above_hull_meV_per_atom": 110, "magnetic_order": "antiferromagnetic"}, "notes_on_the_results": {"notes": ["Within 1.5 eV of the Fermi level the density of states, per eV and atom and averaged over about 0.1 eV, is highest (0.83) at −0.55 eV. It stays above half of that from −1.28 to +0.03 eV. Within 1.5 eV of the Fermi level it is lowest (0.000) at the upper end of that range.", "The remaining notes are on the crystal's structure and ground state.", "The Ir ions lie on a symmetry axis and, by a rough count from the net moment, may have their d level partly filled. Uniform strains that split it led to no clearly lower state, but no run started from a Jahn–Teller distortion that alternates from ion to ion. So r²SCAN could have missed a gap that needs such a distortion, or an order of the orbitals or charges."]}, "run_times": {"this_property": ["Our DFT code, r²SCAN single point with density of states (18 atoms, 256 k-points, 1,800-point k-mesh for the density of states, spin-polarised): 29 s on 16 vCPUs (AMD EPYC)."]}}